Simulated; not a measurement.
{"formula": "PtAu2Zn", "space_group": "P4/mmm", "property": "Bader charges", "method": {"name": "r²SCAN, with Bader's analysis of the density", "program": "our DFT code", "known_error": "In our tests on over 100 crystals, our DFT code's and VASP's mean charges of an element differed by 0.01 e in the median, and by about 0.3 e at most, in perchlorates, where our DFT code's match a calculation with all the electrons."}, "notes": ["A Bader charge is not an oxidation state: in a salt it's usually smaller, and in an alloy it also counts how the atoms share the space.", "Our own script averages the atoms' charges, and gives any maximum of the density on a bond between two like atoms of a non-metal or metalloid to those atoms.", "Electrons between the atoms, as in an electride, count as an atom's unless the density has a maximum there.", "The values leave out spin–orbit coupling."], "structure": {"cell": {"a": 3.96, "c": 4.053}, "sites": [["Pt", "1a", 0, 0, 0], ["Au", "2e", 0, 0.5, 0.5], ["Zn", "1c", 0.5, 0.5, 0]], "relaxed_in": "r²SCAN", "starting_structure": "a calculated one from the Alexandria database"}, "values": {"mean_charges_e": {"Pt": -0.36, "Au": -0.19, "Zn": 0.75}, "mean_basin_volumes_Å3": {"Pt": 18.0, "Au": 17.4, "Zn": 10.8}}, "ground_state": {"method": "r²SCAN", "program": "our DFT code", "energy_above_hull_meV_per_atom": 60, "magnetic_order": "none"}, "run_times": {"this_property": ["Our DFT code, r²SCAN single point with Bader charges (4 atoms, 3,168 k-points): 21 s on 4 vCPUs (AMD EPYC)."]}}